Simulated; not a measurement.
{"title": "The residual resistivity of amorphous Mo72N18O10", "composition, at.%": {"Mo": 72.1, "N": 17.9, "O": 10.0}, "series": ["The residual resistivity of amorphous Mo–N–O with Mo:N about 4:1", "The residual resistivity of amorphous Mo–N–O with about 10 at.% O"], "method": "The Kubo–Greenwood formula, summed by our own script on the levels and velocities of plane-wave PAW DFT in VASP 6.6.1, in r²SCAN, PBEsol and LDA, all on structures that PBEsol relaxed at 520 eV on 2×2×2 k-points. Each method has one self-consistent run on each cell, on 8 other inequivalent k-points, at 400 eV, with a Gaussian smearing of 0.1 eV and the PBE PAW datasets N, O and Mo. The runs have no spin, and no moments were tried. A periodic cell conducts perfectly by itself, so each one's conductivity, as a mean over directions, was summed with an added scattering rate η of 0.1 to 0.5 eV (a Lorentzian's half width), and fitted to 1/(ρ + aη) + cη. The result is the cells' mean ρ, and the extrapolation is our own. The atoms are at rest, so it leaves out phonons, as well as grain boundaries, surfaces, spin–orbit coupling and localisation beyond the cell.", "structures found by": "Three glasses of 140 atoms in a cube were quenched on the learned potential PET-MAD-XS, which has no spin, with every mass set to 40 u. Each random packing was held at 4200 K for 4 ps, cooled to 1260 K at a fixed volume, in 20 ps, and then further at zero pressure. The learned potential PET-MAD relaxed its atoms, and PBEsol then relaxed those and its volume. That is a far faster quench than any real one, and a deposited film may be less dense, differently ordered, partly crystalline or of several phases.", "our tests": "We haven't tested the size of the glass's cell, or the speed of its quench.", "lab check": "This method missed its lab check on glasses. r²SCAN (or PBEsol, for one with moments) was off by a factor of 1.5 on average, where our limit for passing is 1.35, against the measured resistivities of 14 amorphous alloys of transition metals with Si, Al or N. It was too low for 12 of them, and sevenfold too low for the richest in Si. It also put two of Ti with Si in the wrong order, among three pairs that differ only in composition. All were of two elements, only one had N, and none had Cu, Ru, Rh, Ir, B, C, O or two transition metals.", "results": {"r²SCAN": {"the residual resistivity, in µΩ·cm": 156, "the same from each cell alone, µΩ·cm": [156, 159, 152], "the same from η of 0.2 to 0.6 eV, µΩ·cm": 154, "states at the Fermi level, per eV and atom": 0.57}, "PBEsol": {"the residual resistivity, in µΩ·cm": 148, "the same from each cell alone, µΩ·cm": [148, 151, 144], "the same from η of 0.2 to 0.6 eV, µΩ·cm": 146, "states at the Fermi level, per eV and atom": 0.62}, "LDA": {"the residual resistivity, in µΩ·cm": 147, "the same from each cell alone, µΩ·cm": [147, 150, 143], "the same from η of 0.2 to 0.6 eV, µΩ·cm": 145, "states at the Fermi level, per eV and atom": 0.63}}, "the methods' range, as % of their mean": 6, "each element's rough share of the states at the Fermi level within the atoms' spheres, in r²SCAN, %": {"Mo": 96, "N": 2, "O": 2}, "the relaxed cells, in PBEsol": {"density, g/cm³": 9.32, "shortest and typical distance from an atom of the first element to the nearest of the second, Å": {"O–O": [2.38, 2.65], "O–N": [2.46, 2.76], "O–Mo": [1.94, 2.03], "N–N": [2.39, 3.03], "N–Mo": [1.94, 2.03], "Mo–Mo": [2.4, 2.58]}}, "the first cell": {"vectors, Å": [[12.228, 0.0, 0.0], [0.0, 12.228, 0.0], [0.0, 0.0, 12.228]], "atoms, Å": [["N", 11.93, 3.61, 1.45], ["N", 5.91, 10.58, 2.41], ["N", 0.16, 8.11, 2.52], ["N", 3.03, 10.84, 11.98], ["N", 11.74, 7.85, 7.9], ["N", 4.02, 1.41, 5.59], ["N", 6.94, 4.02, 11.21], ["N", 7.63, 0.53, 10.0], ["N", 10.16, 11.54, 6.39], ["N", 5.33, 9.6, 8.56], ["N", 1.82, 7.66, 4.58], ["N", 0.84, 12.01, 10.53], ["N", 9.48, 6.26, 7.74], ["N", 10.82, 4.43, 10.32], ["N", 6.23, 4.58, 7.68], ["N", 1.02, 11.4, 4.29], ["N", 6.94, 2.63, 3.82], ["N", 2.36, 7.89, 7.47], ["N", 6.99, 11.42, 5.76], ["N", 6.25, 7.7, 12.04], ["N", 4.51, 5.8, 0.98], ["N", 4.05, 4.52, 6.71], ["N", 5.59, 6.05, 3.71], ["N", 3.07, 3.28, 3.51], ["N", 10.65, 0.28, 1.41], ["O", 1.47, 2.44, 5.91], ["O", 9.07, 8.76, 1.56], ["O", 2.86, 0.68, 3.07], ["O", 11.25, 2.49, 6.81], ["O", 10.14, 9.19, 11.48], ["O", 10.59, 6.56, 1.19], ["O", 5.47, 11.35, 12.0], ["O", 0.31, 2.77, 3.85], ["O", 2.39, 7.23, 0.42], ["O", 9.42, 1.34, 8.29], ["O", 0.28, 8.46, 11.56], ["O", 8.29, 10.99, 8.25], ["O", 9.3, 3.88, 6.14], ["O", 9.04, 9.0, 6.62], ["Mo", 8.02, 7.08, 6.6], ["Mo", 7.22, 11.97, 1.51], ["Mo", 6.38, 11.45, 8.92], ["Mo", 7.37, 9.18, 7.86], ["Mo", 8.76, 4.0, 10.17], ["Mo", 9.12, 9.92, 9.78], ["Mo", 3.17, 11.75, 4.85], ["Mo", 8.34, 0.28, 6.8], ["Mo", 8.88, 2.55, 3.15], ["Mo", 8.86, 5.28, 4.65], ["Mo", 1.12, 9.13, 8.37], ["Mo", 7.57, 9.44, 2.77], ["Mo", 5.98, 6.99, 1.78], ["Mo", 11.66, 0.46, 7.3], ["Mo", 9.9, 5.94, 11.63], ["Mo", 9.94, 11.0, 0.13], ["Mo", 11.03, 3.71, 4.96], ["Mo", 2.97, 3.76, 8.37], ["Mo", 3.68, 5.55, 9.91], ["Mo", 5.18, 2.86, 7.0], ["Mo", 12.18, 11.57, 2.46], ["Mo", 3.69, 8.27, 9.08], ["Mo", 10.9, 9.85, 7.39], ["Mo", 1.42, 9.49, 3.61], ["Mo", 10.22, 4.57, 2.26], ["Mo", 7.56, 11.28, 11.41], ["Mo", 9.38, 11.82, 2.85], ["Mo", 1.18, 5.79, 5.16], ["Mo", 5.78, 9.53, 0.59], ["Mo", 4.96, 1.03, 0.14], ["Mo", 0.89, 4.43, 10.29], ["Mo", 11.51, 11.26, 9.49], ["Mo", 11.24, 8.37, 9.96], ["Mo", 8.55, 7.14, 9.42], ["Mo", 6.94, 6.08, 11.08], ["Mo", 10.93, 3.12, 11.84], ["Mo", 9.66, 8.01, 4.77], ["Mo", 6.82, 7.58, 4.29], ["Mo", 12.0, 0.47, 12.1], ["Mo", 11.25, 10.66, 4.8], ["Mo", 5.74, 3.81, 9.5], ["Mo", 6.02, 6.46, 8.46], ["Mo", 4.37, 1.19, 9.2], ["Mo", 5.53, 10.2, 5.03], ["Mo", 8.31, 8.43, 11.91], ["Mo", 0.01, 8.14, 5.86], ["Mo", 2.66, 1.27, 7.1], ["Mo", 2.01, 11.8, 8.8], ["Mo", 4.28, 10.63, 10.43], ["Mo", 8.23, 4.61, 7.78], ["Mo", 5.39, 8.25, 6.65], ["Mo", 8.51, 10.36, 4.89], ["Mo", 1.17, 6.27, 8.07], ["Mo", 9.04, 1.52, 0.73], ["Mo", 4.11, 4.87, 2.8], ["Mo", 10.63, 9.11, 2.81], ["Mo", 2.71, 5.09, 0.36], ["Mo", 4.26, 9.41, 2.97], ["Mo", 5.49, 0.36, 6.51], ["Mo", 5.32, 4.13, 0.23], ["Mo", 6.31, 2.32, 1.86], ["Mo", 1.84, 6.91, 2.55], ["Mo", 0.58, 3.77, 7.28], ["Mo", 3.02, 9.19, 0.86], ["Mo", 6.29, 8.76, 10.22], ["Mo", 11.31, 1.94, 2.47], ["Mo", 4.85, 0.04, 2.92], ["Mo", 10.78, 2.87, 8.79], ["Mo", 2.38, 11.69, 1.56], ["Mo", 0.14, 5.44, 0.81], ["Mo", 4.98, 2.62, 4.24], ["Mo", 10.93, 5.96, 6.29], ["Mo", 9.66, 0.95, 10.32], ["Mo", 7.1, 1.98, 11.29], ["Mo", 0.43, 9.58, 1.09], ["Mo", 3.35, 2.23, 1.74], ["Mo", 11.42, 6.46, 3.47], ["Mo", 2.95, 9.03, 5.8], ["Mo", 0.68, 1.82, 9.73], ["Mo", 8.74, 6.83, 2.17], ["Mo", 8.17, 4.14, 0.71], ["Mo", 3.4, 2.98, 10.96], ["Mo", 7.24, 1.87, 8.47], ["Mo", 10.1, 0.91, 4.99], ["Mo", 1.34, 4.24, 2.82], ["Mo", 4.0, 10.8, 7.54], ["Mo", 3.6, 6.41, 7.06], ["Mo", 7.67, 2.72, 5.73], ["Mo", 7.19, 0.54, 4.19], ["Mo", 2.58, 0.54, 11.36], ["Mo", 5.77, 5.31, 5.76], ["Mo", 1.37, 6.92, 10.78], ["Mo", 2.72, 3.95, 5.41], ["Mo", 11.02, 5.96, 9.04], ["Mo", 1.19, 10.95, 6.46], ["Mo", 4.26, 7.3, 11.64], ["Mo", 0.48, 1.0, 4.8], ["Mo", 7.02, 4.69, 3.1], ["Mo", 3.91, 7.07, 4.34], ["Mo", 1.17, 2.7, 0.29], ["Mo", 1.49, 10.03, 10.85]]}, "run_times": ["melting and quenching, on the learned potential PET-MAD-XS, 3 runs (140 atoms): 1,490 to 1,552 s each on 4 vCPUs (AMD EPYC).", "relaxations with the learned potential PET-MAD, and not DFT, 3 runs (140 atoms): 35 to 72 s each on 4 vCPUs (AMD EPYC).", "PBEsol relaxation, in VASP, 5 runs (140 atoms): 252 to 3,921 s each on 32 vCPUs (AMD EPYC).", "r²SCAN single point with optical matrix elements, in VASP, 3 runs (140 atoms): 1,042 to 1,281 s each on 32 vCPUs (AMD EPYC, Intel Xeon).", "PBEsol single point with optical matrix elements, in VASP, 3 runs (140 atoms): 584 to 1,051 s each on 32 vCPUs (AMD EPYC, Intel Xeon).", "LDA single point with optical matrix elements, in VASP, 3 runs (140 atoms): 515 to 839 s each on 32 vCPUs (AMD EPYC, Intel Xeon)."]}